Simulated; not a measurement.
{"film": "amorphous Ga–Sn oxide (Ga:Sn = 1:1)", "defect": "one added H", "series": "Added H atoms in amorphous Ga–Sn oxide (Ga:Sn = 1:1), from site to site", "method": "Plane-wave PAW DFT in our DFT code, at the one k-point (¼, ¼, ¼) and at the film's own fixed lattice. r²SCAN found the structures, with the middle of a smooth cutoff at 330 eV in the searches and then at 540 eV. HSE06, DD-PBE0 and HISS are single points at those structures, at 510 eV. DD-PBE0 has 1/ε∞ = 0.279 of exact exchange, by the film's calculated ε∞, and HISS is a double range-separated hybrid. An even number of electrons was relaxed without spin, and then tested for a lower magnetic state in r²SCAN, but in the hybrids only at saddles with a narrow gap. \"HSE06, relaxed\" is no single point, but has each structure converged again in HSE06. At each charge DFT relaxed starting structures about the site, and for a full shell that stayed there a learned potential proposed more. The lowest form at the site was taken, which needn't be the lowest in the cell. Where hops were searched, it then settled, step by step, into any lower minimum that it reaches with its electrons kept, either over less than 0.2 eV or, if that minimum is no hop away, by a way no higher than its lowest hop. Values are for the settled form unless they say otherwise. H was searched throughout one sphere, of radius 3.5 Å about an O, so its forms lie at different places. At +1 it's a hydroxyl. At −1 it was searched as H⁻ on metal, and separately as a hydroxyl beside two electrons that metals trap within 4.2 Å of the H, and a level takes the lower of those in each method unless it says otherwise. That second search mostly began by drawing two metals together as the O between them made way, or by making room for a lone pair on any Sn, Sb or Ge. It had no learned potential, hops or settling, so how fast its form arises is unknown, and charge 0 wasn't started from it. A hop moves an O or H by over 1.5 Å to another site, or changes what an H is bonded to. It keeps any trapped electrons at every minimum and saddle on its way, and in r²SCAN has a barrier back of at least 0.15 eV. Its barrier is r²SCAN's highest saddle over the start, with no zero-point energy or correction for images. Where it has several, those within 0.1 eV of that one were tested too, and some lower ones, as where its prefactor is large. Its rate adds the waiting time over any of them that lengthens the wait by a quarter or more in some method. An untested one may still be the slowest. A rate is along that one way, and counts no time in any minimum but the start. A hop's end may fall further. A single hop may be undone, so these aren't the activation energies of diffusion. Climbing-image nudged elastic bands (NEBs) ran towards the likeliest neighbouring minima. A saddle was sought at each hump, and any that converged was relaxed down both sides, until saddles, or NEBs with no hump, joined the two ends, or a few rounds had run. The lowest hops found are given, with each sort of end in turn. Rates are from harmonic transition-state theory with quantum modes and no thermal expansion, times Skodje and Truhlar's tunnelling factor for a parabolic barrier. A prefactor is one saddle's rate divided by exp(−barrier/kT), so it includes the zero-point energy, which the barrier leaves out. Every method's rate has r²SCAN's prefactor, in which any other mode within 15 cm⁻¹ of zero counts as 15. The modes are the whole cell's, at the lower cutoff. Structures and charges are r²SCAN's. A metal counts as bonded to O and to H within 2.35 and 2.2 Å for Ga and 2.6 and 2.35 Å for Sn. A bond to O is broken or made if it passes that by 0.15 Å on both sides. Coordinates are in Å from the O, the vacant site, the H or the middle of two H.", "film's_making": "The film is modelled by 6 cubic and periodic cells of 154 atoms, with no surface and no hydrogen of their own. They're fully oxidised (Ga at +3, Sn at +4), so no cation dopes them, and they have no carriers. A learned potential cooled each from a melt, at 30 K/ps from 1,900 to 700 K, at no pressure. Its cations began mixed at random, and cells so small can't show whether they would separate. r²SCAN relaxed the cells to zero pressure, though a cube keeps a shear stress, mostly of 1 to 2 GPa, and aged them: it put a vacancy (neutral, and +2) or a proton at each O, or a hydride beside each metal atom, relaxed, undid that and relaxed again, and kept forms that were over 0.04 eV lower with no O–O or metal–metal bond. A wider search can still find lower ones. A sputtered or ALD film isn't made so, and its structure may differ.", "known_errors": "A random sample of defects was repeated, across some tens of amorphous oxides of In or Sn with various other cations. At the same structures, 55 r²SCAN barriers differed in VASP by 0.04 eV (root mean square; 5% of their mean). Against the RPA at the same structures, 227 barriers differed by 14% of their mean in r²SCAN, 8% in HSE06, 7% in DD-PBE0 and 18% in HISS (root mean squares). On average r²SCAN's were 7% lower, and HISS's 7% higher. The following tests are of the same methods in amorphous In–Ga–Zn oxides, and not in this film. At 34 sites r²SCAN's search was repeated with twice the effort and another seed. Of their 50 lowest barriers, 37 stayed within 0.05 eV. The rest moved by a median of 24%, and three several-fold, mostly as the defect began in another form. At the full cutoff and with opposite finite differences, 12 hops' r²SCAN prefactors moved by 0.08 of a decade (root mean square; 20%), but the harmonic approximation itself wasn't tested. Converged again in cells eight times as large, in r²SCAN at the lower cutoff, 61 barriers moved by 0.10 eV (root mean square; 12% of their mean), and most where the defect rearranges the film widely. Nine more had saddles whose filled level lay over r²SCAN's conduction edge or within 0.3 eV of it, and at least four of those ionised. Even with their electrons kept at the defect, the nine fell by 25% on average (17% in HSE06 at those structures), and two by over 75%. ", "lab_check": "Nothing that this method gives for defects in this film has been checked against measurements. Against six measured amorphous oxides with Sn or Mg, HSE06's gaps were on average 31% too narrow, and HISS's and DD-PBE0's 12 and 15% off (root mean squares). What follows is of the same method in oxides of In, Ga and Zn alone. We found no measurement of single hops in a film, or of H⁻'s, so only H⁺'s long-range diffusion was tested. For H⁺ in crystalline In₂O₃, HSE06's diffusivity at 450 °C was 6 times the measured one, within our bar of 30 times, but its activation energy was 44% (0.21 eV) too high, which misses our bar of 25%. In amorphous InGaZnO₄, HSE06's diffusivity (a geometric mean of eight cells) was off from four measured ones by a factor of 12 (from the logarithms' root mean square), within the bar of 30, being about 12 times too low at 100 °C and 19 times too high at 400. Its activation energy was 54% (0.44 eV) over the slope through those four, which misses the bar of 25%, and the other methods' were 46 to 68% over. The search was widened after the first comparison, in which HSE06 had a factor of 14 and 61%. The four are from one study, by way of a later paper's figure, of films rich in H whose ratio we took to be 1:1:1, and don't lie on one line: deuterium's slope up to 200 °C is 0.89 eV, and H's from 300 °C is 1.29. In crystalline ZnO, where we set no bar as measured slopes disagree, HSE06's diffusivity at 300 °C was about 85 times two measured ones, which traps may lower. Models of films' anneals and transistors' drift that were built on like calculations have missed their tests against measurements.", "cell": {"atoms": "Ga28 Sn28 O98", "side_Å": 12.39, "film's_density_g/cm³": 5.95}, "site": "cell 5, site 131, an O that was chosen at random, apart from its cell's others", "charges": [{"charge": "+1", "start": {"hydrogen_is": "a hydroxyl", "hydrogen": [{"nearest_O_Å": 0.978, "next_O_Å": 1.7, "between_those_O_Å": 2.55, "nearest_O's_metals": "Ga at 1.92 Å (5 O), Ga at 1.93 Å (4 O)", "Bader_charge_e": 0.62}]}, "search": "39 relaxations at neighbouring places, 69 NEBs and 83 saddles", "hops": [{"hop": "the proton moves to another O", "saddles_on_the_way": 4, "at_the_highest": "a rearrangement on the way", "H_moves_Å": [2.64], "film's_change": {"furthest_move": "Ga by 1.24 Å", "move_over_0.5_Å": "1 Ga, 2 O and 1 Sn", "bonds_broken": "2 Ga–O and 1 Sn–O", "bonds_made": "3 Ga–O"}, "saddle": {"its_unstable_mode_moves_most": "O", "hydrogen": [{"nearest_O_Å": 1.044, "next_O_Å": 1.43, "between_those_O_Å": 2.43, "nearest_O's_metals": "Ga at 1.86 Å (5 O), Ga at 1.92 Å (4 O)", "Bader_charge_e": 0.63}], "moving_O's_metals": "Ga at 1.86 Å (4 O), Sn at 2.02 Å (6 O)", "atoms_within_3.5_Å_of_the_moving_O_xyz": "O 0.00 0.00 0.00; Ga -0.03 1.52 1.07; Sn 0.99 -0.34 -1.72; Ga 1.32 -0.86 2.03; Ga -0.56 -2.54 0.18; O 1.00 -2.30 -0.74; O -0.20 -1.83 2.00; O 1.34 0.95 2.21; O -1.84 1.38 1.55; O 0.11 2.86 -0.14; O 0.90 1.67 -2.20; Sn -2.91 -0.07 0.77; O -2.32 -1.92 0.43; O -0.51 -0.78 -2.99; O 2.91 -0.76 -1.20; Ga -0.68 2.77 -1.87", "imaginary_wavenumber_cm⁻¹": 73}, "end": {"hydrogen_is": "a hydroxyl", "hydrogen": [{"nearest_O_Å": 1.061, "next_O_Å": 1.42, "between_those_O_Å": 2.47, "nearest_O's_metals": "Ga at 1.87 Å (4 O), Sn at 2.15 Å (6 O)", "Bader_charge_e": 0.63}]}, "end_over_the_start_eV": {"r²SCAN": 0.17, "HSE06": 0.17, "DD-PBE0": 0.2, "HISS": 0.29, "HSE06, relaxed": 0.17}, "barrier_eV": {"r²SCAN": 0.5, "HSE06": 0.48, "DD-PBE0": 0.48, "HISS": 0.5, "HSE06, relaxed": 0.48}, "barrier's_range_across_methods": {"eV": 0.03, "percent_of_their_mean": 5}, "zero-point_change_eV": -0.03, "other_saddles_that_slow_it": [{"over_r²SCAN's_highest_eV": {"r²SCAN": -0.07, "HSE06": -0.08, "DD-PBE0": -0.08, "HISS": -0.06}, "imaginary_wavenumber_cm⁻¹": 59, "zero-point_change_eV": -0.03, "prefactor_THz": {"100 °C": 1.4, "250 °C": 1.1, "400 °C": 0.91}}], "rates": {"100 °C": {"prefactor_THz": 4.2, "log10_of_the_rate_per_second": {"r²SCAN": 5.7, "HSE06": 6.1, "DD-PBE0": 6.0, "HISS": 5.7, "HSE06, relaxed": 6.0}, "range_in_decades": 0.4, "H's_rate_over_D's": 1.3}, "250 °C": {"prefactor_THz": 3.0, "log10_of_the_rate_per_second": {"r²SCAN": 7.4, "HSE06": 7.7, "DD-PBE0": 7.6, "HISS": 7.4, "HSE06, relaxed": 7.7}, "range_in_decades": 0.3, "H's_rate_over_D's": 1.3}, "400 °C": {"prefactor_THz": 2.5, "log10_of_the_rate_per_second": {"r²SCAN": 8.4, "HSE06": 8.6, "DD-PBE0": 8.5, "HISS": 8.4, "HSE06, relaxed": 8.6}, "range_in_decades": 0.2, "H's_rate_over_D's": 1.2}}, "notes": ["Its rates, and H's over D's (in r²SCAN), count the other saddle given too, while the barrier and the prefactor beside them are those of r²SCAN's highest alone. A height over it is from single points at both saddles, as the search left them, with spin tested only at a narrow gap. Relaxed HSE06 takes HSE06's."]}, {"hop": "the proton moves to another O", "saddles_on_the_way": 4, "H_moves_Å": [3.81], "film's_change": {"furthest_move": "Ga by 1.04 Å", "move_over_0.5_Å": "3 Ga, 2 O and 1 Sn", "bonds_broken": "3 Ga–O and 1 Sn–O", "bonds_made": "4 Ga–O and 1 Sn–O"}, "saddle": {"its_unstable_mode_moves_most": "H", "hydrogen": [{"nearest_O_Å": 1.14, "next_O_Å": 1.26, "between_those_O_Å": 2.38, "nearest_O's_metals": "Sn at 1.99 Å (6 O), Sn at 2.12 Å (6 O)", "Bader_charge_e": 0.63}], "atoms_within_3.5_Å_of_the_moving_H_xyz": "H 0.00 0.00 0.00; O 0.83 -0.03 0.78; O -1.06 0.15 -0.66; Ga -2.04 -1.19 0.19; Sn 2.00 1.26 -0.20; O -1.39 -0.78 1.88; Sn -0.33 0.86 2.31; O 1.62 0.39 -2.01; Ga -1.50 0.95 -2.21; O 0.75 2.43 1.56; O 0.81 2.72 -1.16; O -1.41 -2.80 -0.59; O -1.71 2.83 -0.38; Ga 1.58 -1.31 -2.70; O 1.35 -2.80 1.39; O 3.42 -0.33 0.19", "imaginary_wavenumber_cm⁻¹": 278}, "end": {"hydrogen_is": "a hydroxyl", "hydrogen": [{"nearest_O_Å": 0.979, "next_O_Å": 1.79, "between_those_O_Å": 2.67, "nearest_O's_metals": "Sn at 2.06 Å (6 O), Sn at 2.13 Å (7 O)", "Bader_charge_e": 0.62}]}, "end_over_the_start_eV": {"r²SCAN": 0.37, "HSE06": 0.41, "DD-PBE0": 0.44, "HISS": 0.54, "HSE06, relaxed": 0.41}, "barrier_eV": {"r²SCAN": 0.53, "HSE06": 0.52, "DD-PBE0": 0.56, "HISS": 0.69, "HSE06, relaxed": 0.52}, "barrier's_range_across_methods": {"eV": 0.17, "percent_of_their_mean": 29}, "zero-point_change_eV": -0.11, "other_saddles_that_slow_it": [{"over_r²SCAN's_highest_eV": {"r²SCAN": -0.02, "HSE06": -0.04, "DD-PBE0": -0.07, "HISS": -0.19}, "imaginary_wavenumber_cm⁻¹": 73, "zero-point_change_eV": -0.03, "prefactor_THz": {"100 °C": 4.2, "250 °C": 3.0, "400 °C": 2.5}}, {"over_r²SCAN's_highest_eV": {"r²SCAN": -0.09, "HSE06": -0.13, "DD-PBE0": -0.15, "HISS": -0.25}, "imaginary_wavenumber_cm⁻¹": 59, "zero-point_change_eV": -0.03, "prefactor_THz": {"100 °C": 1.4, "250 °C": 1.1, "400 °C": 0.91}}], "rates": {"100 °C": {"prefactor_THz": 14.0, "log10_of_the_rate_per_second": {"r²SCAN": 5.5, "HSE06": 5.8, "DD-PBE0": 5.5, "HISS": 3.8, "HSE06, relaxed": 5.8}, "range_in_decades": 1.9, "H's_rate_over_D's": 1.8}, "250 °C": {"prefactor_THz": 5.1, "log10_of_the_rate_per_second": {"r²SCAN": 7.2, "HSE06": 7.4, "DD-PBE0": 7.2, "HISS": 6.0, "HSE06, relaxed": 7.4}, "range_in_decades": 1.3, "H's_rate_over_D's": 1.6}, "400 °C": {"prefactor_THz": 3.0, "log10_of_the_rate_per_second": {"r²SCAN": 8.1, "HSE06": 8.3, "DD-PBE0": 8.1, "HISS": 7.3, "HSE06, relaxed": 8.3}, "range_in_decades": 1.0, "H's_rate_over_D's": 1.5}}, "notes": ["Its rates, and H's over D's (in r²SCAN), count the other saddles given too, while the barrier and the prefactor beside them are those of r²SCAN's highest alone. A height over it is from single points at both saddles, as the search left them, with spin tested only at a narrow gap. Relaxed HSE06 takes HSE06's."]}, {"hop": "the proton moves to another O", "saddles_on_the_way": 5, "H_moves_Å": [1.67], "film's_change": {"furthest_move": "Ga by 1.03 Å", "move_over_0.5_Å": "1 Ga, 2 Sn and 1 O", "bonds_broken": "2 Ga–O and 3 Sn–O", "bonds_made": "1 Ga–O and 3 Sn–O"}, "saddle": {"its_unstable_mode_moves_most": "H", "hydrogen": [{"nearest_O_Å": 1.016, "next_O_Å": 1.61, "between_those_O_Å": 2.47, "nearest_O's_metals": "Sn at 2.21 Å (5 O), Sn at 2.22 Å (5 O), Sn at 2.26 Å (6 O)", "Bader_charge_e": 0.65}], "atoms_within_3.5_Å_of_the_moving_H_xyz": "H 0.00 0.00 0.00; O -0.10 0.86 -0.53; O 0.05 -0.49 1.53; O 1.05 -1.75 -1.10; Sn 1.99 1.64 -0.09; Sn -2.21 1.33 -0.09; O -2.63 -0.23 -1.25; O 2.80 0.09 0.92; O 1.00 2.27 1.59; Sn 1.77 -1.48 1.85; Sn -0.22 0.98 2.83; Sn -0.09 1.85 -2.51; O -2.07 1.50 1.83; Ga 0.69 -1.37 -2.80; O 2.70 0.52 -1.69; Ga 0.20 -3.25 -0.42; O -1.60 -2.80 -0.77; O 0.71 -3.12 1.33; O 1.11 2.95 -1.45; O -1.93 2.22 -1.87", "imaginary_wavenumber_cm⁻¹": 281}, "end": {"hydrogen_is": "a hydroxyl", "hydrogen": [{"nearest_O_Å": 0.995, "next_O_Å": 1.65, "between_those_O_Å": 2.58, "nearest_O's_metals": "Sn at 2.06 Å (6 O), Sn at 2.11 Å (6 O)", "Bader_charge_e": 0.63}]}, "end_over_the_start_eV": {"r²SCAN": 0.44, "HSE06": 0.43, "DD-PBE0": 0.43, "HISS": 0.43, "HSE06, relaxed": 0.44}, "barrier_eV": {"r²SCAN": 0.77, "HSE06": 0.78, "DD-PBE0": 0.79, "HISS": 0.8, "HSE06, relaxed": 0.78}, "barrier's_range_across_methods": {"eV": 0.03, "percent_of_their_mean": 4}, "zero-point_change_eV": -0.05, "rates": {"100 °C": {"prefactor_THz": 10.0, "log10_of_the_rate_per_second": {"r²SCAN": 2.5, "HSE06": 2.4, "DD-PBE0": 2.3, "HISS": 2.2, "HSE06, relaxed": 2.4}, "range_in_decades": 0.4, "H's_rate_over_D's": 1.8}, "250 °C": {"prefactor_THz": 7.1, "log10_of_the_rate_per_second": {"r²SCAN": 5.4, "HSE06": 5.3, "DD-PBE0": 5.3, "HISS": 5.1, "HSE06, relaxed": 5.3}, "range_in_decades": 0.3, "H's_rate_over_D's": 1.6}, "400 °C": {"prefactor_THz": 5.9, "log10_of_the_rate_per_second": {"r²SCAN": 7.0, "HSE06": 6.9, "DD-PBE0": 6.9, "HISS": 6.8, "HSE06, relaxed": 6.9}, "range_in_decades": 0.2, "H's_rate_over_D's": 1.5}}}]}, {"charge": "−1", "start": {"hydrogen_is": "H on metal", "hydrogen": [{"nearest_O_Å": 2.305, "its_metals": "Ga at 1.52 Å (3 O)", "Bader_charge_e": -0.39}]}, "search": "22 relaxations at neighbouring places, 11 NEBs and 18 saddles", "ionising": "It can give electrons to the conduction band, as it becomes a hydroxyl. In r²SCAN the lowest such way found has its top 0.99 eV over the start. That is only an upper bound, and has no rate, since the band lies well over its true edge at this k-point.", "hops": "None with a converged saddle and its electrons trapped all the way was found within about 2.5 eV, which doesn't show that there is none."}], "note_on_the_runs": "A run of rough relaxations has up to four, with the time of all and the steps of the longest.", "run_times": ["rough r²SCAN relaxations of a search, in our DFT code, 18 runs (155 atoms): 95 to 1,527 s each on 4 vCPUs (AMD EPYC, Intel Xeon).", "rough r²SCAN bands, with their saddles and descents, in our DFT code, 80 runs (155 atoms): 203 to 9,175 s each on 4 vCPUs (AMD EPYC, Intel Xeon).", "r²SCAN saddle search and single point, in our DFT code, 4 runs (155 atoms): 264 to 520 s each on 8 vCPUs (Intel Xeon).", "single points in HSE06, DD-PBE0, HISS, with the search for lower states, in our DFT code, 6 runs (155 atoms): 529 to 781 s each on 16 vCPUs (AMD EPYC, Intel Xeon).", "HSE06 saddle search and single point, in our DFT code, 3 runs (155 atoms): 786 to 1,030 s each on 16 vCPUs (AMD EPYC, Intel Xeon).", "r²SCAN relaxation and single point, in our DFT code, 3 runs (155 atoms): 209 to 322 s each on 8 vCPUs (Intel Xeon).", "HSE06 relaxation and single point, in our DFT code, 3 runs (155 atoms): 413 to 522 s each on 16 vCPUs (AMD EPYC, Intel Xeon).", "the whole cell's rough r²SCAN force constants, by finite differences, in our DFT code, 5 runs (155 atoms): 145 to 156 s each on one H100.", "single points in r²SCAN, HSE06, DD-PBE0, HISS, with the search for lower states, in our DFT code, 3 runs (155 atoms): 37 to 53 s each on one H100."]}